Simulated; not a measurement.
{"material": "amorphous Al₀.₇B₀.₃O₁.₂₉N₀.₁₄ on GaN", "family": "amorphous insulators on GaN and silicon carbide", "design": {"channel": "GaN", "host": "Al", "guest": "B", "share": 0.3, "nitrogen": 0.1}, "what": "one cell of amorphous Al₀.₇B₀.₃O₁.₂₉N₀.₁₄", "formula": "Al37B16N7O69", "method": "Quenched from the melt with the learned potential PET-MAD, which also gave the vibrations, and relaxed with its cell in r²SCAN (our DFT code). The gap with vibrations is from one snapshot, so its difference from the gap at rest is noisy. A gap is at Γ. It passes over one filled level for every 20 anions, and up to as many empty ones that are spread over fewer than ten atoms. The optical permittivity is from r²SCAN in VASP.", "check_against_measurements": {"summary": "Barriers for holes were compared with 18 photoemission values from three groups, mostly of simple oxides on GaN. A change of insulator within one group's values was 0.63 eV off, against 1.03 eV for predicting no change, but among the metal oxides alone it was hardly better than predicting no change. Barriers for electrons failed the same check (1.6 eV off, no better than no change), and oxynitrides, the interface's own dipole and the other properties are unchecked.", "properties": {"barrier for holes": {"bar": "missed, with an error in a change of 0.63 eV, where 0.5 was allowed and predicting no change gives 1.03", "least_change_taken_as_resolved": "0.65 eV"}}, "failed": {"barrier for electrons": "an error in a change of 1.63 eV, against a bar of 0.50 and 1.60 for predicting no change"}}, "known_limit": "Against 12 measured cases on GaN and SiC, ten of this method's conduction edges were within about 0.8 eV, as often high as low. MgO's was about 3 eV too low, and that of an oxide of Al and Ti 1.5 eV too high. So a change in the barrier for electrons between insulators was no better than predicting none.", "caveats": ["By our own rule, a cell is partly crystallised if its cations' strongest Bragg peak is over half a perfect crystal's. Glassy ones have 0.15 to 0.4 of it, and some lie between.", "The hybrid's gaps of these glasses can miss those of real films by about 2 eV either way. Silica's is 9.9 eV against a measured 8.9 (Afanas'ev and Stesmans, 2000), and MgO's barriers on GaN are 2.3 eV for holes and 0.1 for electrons, against a measured 1.2 and 2.8 (Supardan and colleagues, 2019)."], "quench_ps": 14.1, "partly_crystallised": false, "density_g_cm3": 2.452, "optical_permittivity_zz": 2.512, "gap_ev": {"r2scan": 4.358, "hse06": 5.301, "dielectric_dependent_pbe0": 7.412, "dielectric_dependent_pbe0_with_vibrations": 7.027}, "cations": {"Al": {"anions_around": 4.243, "median_bond_angstrom": 1.802}, "B": {"anions_around": 3.125, "median_bond_angstrom": 1.397}}, "largest_force_left_ev_angstrom": 0.034, "structure_from_learned_potential": {"lattice_angstrom": [[11.771, 0.0, 0.0], [0.0, 11.771, 0.0], [0.0, 0.0, 11.771]], "sites_fractional": [["O", 0.0502, 0.7979, 0.0529], ["O", 0.2277, 0.7067, 0.182], ["Al", 0.0249, 0.3944, 0.7783], ["N", 0.7596, 0.74, 0.8563], ["O", 0.4042, 0.5939, 0.3218], ["Al", 0.2599, 0.3037, 0.553], ["O", 0.2271, 0.7233, 0.389], ["O", 0.4196, 0.8406, 0.3446], ["O", 0.426, 0.3302, 0.2916], ["Al", 0.6317, 0.6435, 0.7874], ["O", 0.6832, 0.6162, 0.0872], ["Al", 0.0226, 0.2879, 0.5393], ["O", 0.5899, 0.2182, 0.1846], ["Al", 0.4303, 0.7616, 0.9794], ["O", 0.4787, 0.1011, 0.3849], ["Al", 0.7222, 0.5105, 0.1866], ["O", 0.112, 0.5191, 0.7392], ["Al", 0.1455, 0.9102, 0.7288], ["Al", 0.1304, 0.6737, 0.2907], ["O", 0.4914, 0.9, 0.5932], ["Al", 0.5878, 0.7195, 0.1481], ["Al", 0.4749, 0.4722, 0.3454], ["Al", 0.253, 0.044, 0.2562], ["Al", 0.243, 0.445, 0.7824], ["O", 0.0533, 0.3422, 0.2017], ["O", 0.5196, 0.6537, 0.9218], ["Al", 0.4796, 0.9716, 0.3004], ["O", 0.6354, 0.8259, 0.0511], ["O", 0.0622, 0.5492, 0.0353], ["B", 0.9874, 0.5468, 0.9497], ["Al", 0.3557, 0.7176, 0.2657], ["N", 0.854, 0.758, 0.1261], ["O", 0.0977, 0.5313, 0.2806], ["O", 0.9606, 0.3465, 0.6578], ["O", 0.3241, 0.0676, 0.9581], ["O", 0.1521, 0.3332, 0.8264], ["O", 0.3259, 0.5371, 0.8558], ["O", 0.7266, 0.387, 0.0969], ["Al", 0.2749, 0.9454, 0.8967], ["Al", 0.0242, 0.8187, 0.8967], ["B", 0.1529, 0.123, 0.6792], ["B", 0.6668, 0.7498, 0.3814], ["O", 0.5908, 0.4622, 0.2411], ["B", 0.9705, 0.7707, 0.1351], ["O", 0.5682, 0.0632, 0.0394], ["Al", 0.463, 0.4663, 0.6316], ["Al", 0.4646, 0.5152, 0.893], ["N", 0.4956, 0.4032, 0.9978], ["O", 0.1385, 0.67, 0.5582], ["O", 0.4436, 0.7377, 0.132], ["O", 0.995, 0.1454, 0.4854], ["O", 0.5376, 0.5145, 0.7522], ["O", 0.2908, 0.8208, 0.9865], ["O", 0.2999, 0.8938, 0.7529], ["Al", 0.0863, 0.2003, 0.1536], ["B", 0.7177, 0.0123, 0.2668], ["O", 0.5496, 0.754, 0.723], ["O", 0.7227, 0.4435, 0.5018], ["O", 0.7547, 0.3547, 0.8966], ["O", 0.9032, 0.6445, 0.712], ["B", 0.8209, 0.4476, 0.8761], ["N", 0.5158, 0.4429, 0.4929], ["B", 0.3684, 0.118, 0.4377], ["O", 0.3471, 0.2949, 0.8908], ["Al", 0.7534, 0.7324, 0.0151], ["Al", 0.4453, 0.8625, 0.7331], ["B", 0.7375, 0.3125, 0.0022], ["N", 0.9783, 0.9466, 0.4628], ["B", 0.2334, 0.7047, 0.505], ["B", 0.827, 0.6361, 0.619], ["O", 0.1836, 0.9384, 0.1893], ["Al", 0.0686, 0.3976, 0.342], ["O", 0.716, 0.6613, 0.6434], ["O", 0.8998, 0.89, 0.8679], ["O", 0.1287, 0.2003, 0.0155], ["O", 0.395, 0.0263, 0.1911], ["O", 0.3231, 0.4075, 0.6496], ["N", 0.0982, 0.0238, 0.6325], ["O", 0.0029, 0.7437, 0.2527], ["B", 0.6582, 0.1399, 0.1065], ["O", 0.7831, 0.7803, 0.3872], ["Al", 0.5367, 0.2298, 0.3295], ["Al", 0.2162, 0.2099, 0.8975], ["Al", 0.8318, 0.9071, 0.4694], ["Al", 0.3157, 0.3021, 0.1909], ["O", 0.3377, 0.7244, 0.554], ["O", 0.8237, 0.5532, 0.2921], ["O", 0.0046, 0.1106, 0.2346], ["O", 0.7062, 0.9433, 0.8548], ["Al", 0.1933, 0.8264, 0.1006], ["Al", 0.0642, 0.6468, 0.6824], ["O", 0.801, 0.0124, 0.351], ["Al", 0.5701, 0.3622, 0.1263], ["O", 0.594, 0.7571, 0.4708], ["O", 0.2619, 0.4247, 0.1398], ["Al", 0.8441, 0.4874, 0.4393], ["O", 0.9474, 0.3812, 0.4257], ["O", 0.2103, 0.1147, 0.7784], ["O", 0.9455, 0.6546, 0.9084], ["Al", 0.9499, 0.0632, 0.3574], ["B", 0.6269, 0.3881, 0.4752], ["O", 0.4745, 0.8869, 0.8917], ["Al", 0.4215, 0.0942, 0.0616], ["O", 0.7707, 0.5483, 0.8384], ["N", 0.9391, 0.4473, 0.8988], ["B", 0.7906, 0.8647, 0.8513], ["O", 0.878, 0.6085, 0.5203], ["O", 0.7107, 0.2032, 0.0177], ["B", 0.8486, 0.6501, 0.8283], ["O", 0.7513, 0.8944, 0.5882], ["Al", 0.123, 0.4635, 0.1381], ["O", 0.7342, 0.0745, 0.172], ["B", 0.4125, 0.318, 0.9804], ["O", 0.3994, 0.242, 0.0779], ["Al", 0.6031, 0.941, 0.9565], ["O", 0.6229, 0.9478, 0.285], ["O", 0.1555, 0.3501, 0.4541], ["Al", 0.8511, 0.704, 0.2723], ["Al", 0.4444, 0.8034, 0.4887], ["O", 0.0815, 0.7741, 0.7572], ["O", 0.634, 0.2867, 0.4184], ["O", 0.1507, 0.226, 0.6206], ["B", 0.0267, 0.0311, 0.5342], ["O", 0.6384, 0.7006, 0.2832], ["O", 0.1261, 0.9316, 0.8821], ["O", 0.2894, 0.043, 0.4018], ["O", 0.2259, 0.1889, 0.2277], ["O", 0.3604, 0.2086, 0.5049], ["Al", 0.6411, 0.8041, 0.6116]]}, "structure_after_r2scan": {"lattice_angstrom": [[12.062, 0.105, 0.089], [0.105, 11.755, -0.005], [0.089, -0.005, 11.337]], "sites_fractional": [["O", 0.0448, 0.8056, 0.0536], ["O", 0.2249, 0.7214, 0.1819], ["Al", 0.0359, 0.3901, 0.7883], ["N", 0.7695, 0.7324, 0.8492], ["O", 0.4052, 0.6038, 0.3106], ["Al", 0.2556, 0.2997, 0.5514], ["O", 0.2303, 0.7272, 0.3943], ["O", 0.4105, 0.8504, 0.3588], ["O", 0.4214, 0.3387, 0.2989], ["Al", 0.6641, 0.6336, 0.7622], ["O", 0.6786, 0.6051, 0.0697], ["Al", 0.0242, 0.2807, 0.5409], ["O", 0.5817, 0.2159, 0.192], ["Al", 0.4082, 0.7886, 0.9989], ["O", 0.4744, 0.0966, 0.3866], ["Al", 0.7124, 0.5106, 0.1845], ["O", 0.1247, 0.5141, 0.7617], ["Al", 0.1524, 0.8938, 0.7189], ["Al", 0.1315, 0.6793, 0.2956], ["O", 0.4935, 0.8922, 0.6007], ["Al", 0.5661, 0.7026, 0.1237], ["Al", 0.4718, 0.4831, 0.355], ["Al", 0.2512, 0.0505, 0.2647], ["Al", 0.2566, 0.4271, 0.7882], ["O", 0.0574, 0.3504, 0.1975], ["O", 0.4792, 0.6574, 0.981], ["Al", 0.4787, 0.9677, 0.2956], ["O", 0.6386, 0.8177, 0.0488], ["O", 0.0733, 0.5578, 0.0326], ["B", 0.9952, 0.5489, 0.9502], ["Al", 0.3501, 0.7333, 0.2716], ["N", 0.8581, 0.739, 0.1225], ["O", 0.1043, 0.5353, 0.2861], ["O", 0.9709, 0.3493, 0.6636], ["O", 0.3269, 0.081, 0.9496], ["O", 0.1575, 0.3205, 0.8246], ["O", 0.3646, 0.5281, 0.8022], ["O", 0.7192, 0.3804, 0.1005], ["Al", 0.2594, 0.9692, 0.8836], ["Al", 0.0218, 0.8207, 0.8917], ["B", 0.157, 0.1089, 0.6736], ["B", 0.66, 0.7456, 0.3666], ["O", 0.5854, 0.464, 0.2457], ["B", 0.9682, 0.764, 0.1348], ["O", 0.5626, 0.0594, 0.04], ["Al", 0.4465, 0.487, 0.6586], ["Al", 0.4788, 0.5282, 0.9002], ["N", 0.4942, 0.406, 0.9992], ["O", 0.1541, 0.6449, 0.5605], ["O", 0.4406, 0.7845, 0.1507], ["O", 0.9903, 0.1395, 0.4904], ["O", 0.5643, 0.5233, 0.7664], ["O", 0.278, 0.852, 0.9919], ["O", 0.3031, 0.8847, 0.7526], ["Al", 0.0874, 0.2049, 0.1563], ["B", 0.7131, 0.0124, 0.2609], ["O", 0.5635, 0.7469, 0.7299], ["O", 0.7181, 0.4468, 0.5078], ["O", 0.768, 0.3537, 0.8954], ["O", 0.9174, 0.6441, 0.6964], ["B", 0.8353, 0.4438, 0.8762], ["N", 0.5116, 0.4672, 0.5118], ["B", 0.3683, 0.117, 0.4432], ["O", 0.3399, 0.3127, 0.8911], ["Al", 0.7532, 0.725, 0.0149], ["Al", 0.4494, 0.8514, 0.7435], ["B", 0.7321, 0.3113, 0.9997], ["N", 0.9692, 0.9427, 0.461], ["B", 0.2442, 0.6907, 0.5096], ["B", 0.8437, 0.6391, 0.6004], ["O", 0.1692, 0.9528, 0.2039], ["Al", 0.0647, 0.4018, 0.3442], ["O", 0.7348, 0.6671, 0.624], ["O", 0.899, 0.8867, 0.8549], ["O", 0.1332, 0.1896, 0.0155], ["O", 0.3865, 0.0273, 0.1912], ["O", 0.3174, 0.3995, 0.6436], ["N", 0.1031, 0.0108, 0.6261], ["O", 0.0008, 0.7393, 0.2568], ["B", 0.6475, 0.1398, 0.1027], ["O", 0.7737, 0.7767, 0.3773], ["Al", 0.5262, 0.233, 0.3443], ["Al", 0.2248, 0.2047, 0.899], ["Al", 0.8251, 0.9048, 0.4615], ["Al", 0.3146, 0.3077, 0.1967], ["O", 0.3465, 0.707, 0.5589], ["O", 0.8184, 0.542, 0.2861], ["O", 0.9955, 0.1264, 0.236], ["O", 0.7067, 0.9353, 0.8512], ["Al", 0.1794, 0.8447, 0.1067], ["Al", 0.076, 0.6334, 0.6878], ["O", 0.7984, 0.0107, 0.3431], ["Al", 0.5664, 0.3594, 0.1318], ["O", 0.5915, 0.7548, 0.4647], ["O", 0.2634, 0.4266, 0.1315], ["Al", 0.8376, 0.4765, 0.4354], ["O", 0.944, 0.3737, 0.4246], ["O", 0.2179, 0.1013, 0.7755], ["O", 0.9543, 0.653, 0.9007], ["Al", 0.9418, 0.065, 0.3566], ["B", 0.616, 0.402, 0.4913], ["O", 0.4756, 0.8869, 0.8975], ["Al", 0.4203, 0.097, 0.0599], ["O", 0.7918, 0.5416, 0.8229], ["N", 0.9478, 0.4442, 0.9116], ["B", 0.7926, 0.8589, 0.8439], ["O", 0.8883, 0.6044, 0.4964], ["O", 0.6901, 0.2061, 0.0072], ["B", 0.8614, 0.6468, 0.82], ["O", 0.7431, 0.9019, 0.5834], ["Al", 0.1289, 0.4696, 0.1379], ["O", 0.7287, 0.0756, 0.1625], ["B", 0.4109, 0.3272, 0.9818], ["O", 0.3981, 0.2456, 0.0781], ["Al", 0.6053, 0.9344, 0.9578], ["O", 0.6204, 0.9517, 0.2839], ["O", 0.1492, 0.3472, 0.455], ["Al", 0.8546, 0.6905, 0.2762], ["Al", 0.4467, 0.7952, 0.4944], ["O", 0.0895, 0.7645, 0.7555], ["O", 0.6139, 0.2964, 0.4374], ["O", 0.152, 0.2125, 0.6165], ["B", 0.0234, 0.0226, 0.5333], ["O", 0.6311, 0.6961, 0.266], ["O", 0.1187, 0.9328, 0.8716], ["O", 0.2854, 0.0483, 0.4137], ["O", 0.2242, 0.1964, 0.2344], ["O", 0.3645, 0.2128, 0.5062], ["Al", 0.6387, 0.8107, 0.607]]}, "run_times": ["r²SCAN and HSE06 on the channel's crystal in our DFT code (4 atoms): 11 s on 16 vCPUs (Intel Xeon).", "melt, quench and vibrations of the glass with PET-MAD, 6 runs (129 atoms): 2,394 to 2,671 s each on 4 vCPUs (AMD EPYC).", "r²SCAN relaxation of the glass in our DFT code, 6 runs (129 atoms): 239 to 489 s each on 16 vCPUs (Intel Xeon).", "levels of the glass in our DFT code, once with HSE06 and twice with dielectric-dependent PBE0, 6 runs (129 atoms): 213 to 372 s each on 16 vCPUs (Intel Xeon).", "melt and quench of the insulator on the channel with PET-MAD, 10 runs (315 atoms): 773 to 2,703 s each on 16 vCPUs (AMD EPYC, Intel Xeon).", "r²SCAN relaxation of the stack in our DFT code, 10 runs (405 atoms): 386 to 675 s each on 16 vCPUs (AMD EPYC, Intel Xeon)."]}